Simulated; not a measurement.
{"formula": "GdVO4", "space_group": "I4_1/amd", "property": "the bulk modulus, at the volume where the RPA's energy is least", "method": {"name": "the RPA on the bulk modulus, starting from the crystal as relaxed in r²SCAN", "program": "VASP 6.6.1; our DFT code", "by_quantity": ["bulk modulus: RPA"], "in_general": "Exact exchange plus correlation in the random-phase approximation (RPA), on r²SCAN's orbitals (usually PBEsol's with Na), at five volumes, without vibrations. The ground state's method gives the curve's shape. Against measurements listed by Goldzak et al. (2022) and Levämäki et al. (2014), it missed on average by 2% for seven simple insulators, 4% for ten nonmagnetic transition metals and 7% for five soft metals. r²SCAN missed by 3, 8 and 6%. VASP gives the exchange and correlation energies, or our DFT code for a soft metal, and the other repeats them only in a separate check. Our own scripts choose the cells, combine and extrapolate the runs, and fit the curve.", "caveats": ["The error allows for that.", "The error is judged from the energies' scatter and their changes with the settings, and from the error of the volume, on which a modulus depends steeply. It leaves out the RPA's own error."]}, "notes": ["VASP calculated the energy by the RPA, with exact exchange, on r²SCAN's orbitals, at 11.26, 12.44, 13.75, 15.19 and 16.79 Å³ per atom. The cell's shape changes as it does under a slight pressure in r²SCAN. At each volume, r²SCAN relaxed the atoms.", "The error is judged from the energies' scatter and their changes with the settings, and from the error of the volume, on which a modulus depends steeply. It leaves out the RPA's own error. The calculations went as far as 64 k-points, with reduced cutoffs on the finest mesh."], "caution": "Some of these results are doubtful; see the notes after them.", "values": {"bulk_modulus_by_the_RPA_in_GPa": 135}, "structure": {"origin_choice": 2, "cell": {"a": 7.214, "c": 6.34}, "sites": [["Gd", "4a", 0, 0.75, 0.125], ["V", "4b", 0, 0.25, 0.375], ["O", "16h", 0, 0.0676, 0.2032]], "relaxed_in": "r²SCAN", "starting_structure": "a measured one from the Crystallography Open Database"}, "notes_on_the_results": {"notes": ["Bulk modulus by the RPA: 135 ± 14 GPa, at zero pressure and without vibrations. That is at 13.83 Å³ per atom, where its energy is least.", "From the same cells r²SCAN gives 132 GPa, at its own 13.75 Å³ per atom. The two methods' own moduli differ by no more than the error, so this doesn't settle which is the larger.", "At those volumes the RPA's energy lies 308, 77, 0, 46 and 173 meV per atom above the lowest of them, and r²SCAN's figures are 280, 63, 0, 50 and 175.", "It was run with spin, in the magnetic order that it was relaxed in. r²SCAN's orbitals give it up to 6.4 μB on an atom at the smallest volume, and 6.4 at the largest.", "r²SCAN's curve is scaled and tilted to fit the RPA's energies, which scatter about it by 2.0 meV per atom. The symmetry is kept, so nothing here tests whether the crystal is stable.", "VASP has no atomic dataset made for the empty states of Gd, which can tilt the RPA's energy with the volume. In our tests at two volumes 22% apart, VASP favoured the smaller more than a second program, our DFT code, did, by 54 meV per atom in EuS, 3 in GdN and 78 in YbS. The error allows for that."], "on_the_method": {"caveats": ["VASP has no atomic dataset made for the empty states of Gd, which can tilt the RPA's energy with the volume. In our tests at two volumes 22% apart, VASP favoured the smaller more than a second program, our DFT code, did, by 54 meV per atom in EuS, 3 in GdN and 78 in YbS."], "uncertainty_of_the_calculation": {"bulk modulus": "14 GPa"}}}, "run_times": {"this_calculation": ["Our DFT code, r²SCAN relaxation in a fixed cell, 7 runs (12 atoms, 6×6×6 k-mesh, spin-polarised): from 11 s (4 steps) to 45 s (3 steps) on 16 vCPUs (AMD EPYC), summing to 3.0 min."]}}